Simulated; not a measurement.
{"formula": "Rb3Cd2Cl4F3", "space_group": "Imm2", "property": "band gap", "method": {"name": "HSE06, without phonons or spin–orbit coupling, but for the values that name the coupling", "program": "dft"}, "notes": ["Coordinates of k are in the reciprocal axes of the conventional cell."], "structure": {"cell": {"a": 4.432, "b": 25.374, "c": 5.209}, "sites": [["Rb", "2a", 0, 0, 0], ["Rb", "4d", 0, 0.1807, 0.1089], ["Cd", "4d", 0, 0.4119, 0.1201], ["Cl", "4d", 0, 0.3085, 0.117], ["Cl", "4d", 0, 0.4123, 0.6289], ["F", "2b", 0, 0.5, 0.1503], ["F", "4d", 0, 0.0874, 0.6518]], "relaxed_in": "r²SCAN+rVV10", "starting_structure": "a calculated one from the Alexandria database"}, "values": {"band_gap_eV": 4.81, "gap_type": "indirect", "valence_top_at": "zone-boundary point k = (0.5, 0, 0.5)", "conduction_bottom_at": "Γ", "least_direct_gap_eV": 5.12, "least_direct_gap_at": "Γ", "band_gap_with_spin_orbit_eV": 4.8}, "ground_state": {"method": "r²SCAN+rVV10", "program": "dft", "energy_above_hull_meV_per_atom": 40, "band_gap_eV": 3.91, "magnetic_order": "none"}, "notes_on_the_results": {"notes": ["The gap with spin–orbit coupling is HSE06's, less the 0.01 eV that the coupling takes from the gap in r²SCAN on this structure."], "on_the_method": {"known_error": "In our tests on ten ionic halides to which it gave 4 to 6 eV, HSE06 was 1.1 to 2.6 eV narrower than the measured band gap."}}, "run_times": {"this_property": ["HSE06 single point with band energies (12 atoms, 25 k-points, bands at 5 k-points): 30 s on 16 vCPUs (Intel Xeon).", "r²SCAN single point, 2 runs (12 atoms): 20 s (35 k-points) and 40 s (144 k-points) on 4 vCPUs (Intel Xeon).", "r²SCAN single point with band energies, 2 runs (12 atoms, 35 k-points): 24 s (bands at 18 k-points) and 29 s (bands at 54 k-points) on 4 vCPUs (Intel Xeon).", "r²SCAN+SOC single point with band energies (12 atoms, 35 k-points, with a search for the band edges over many further k-points): 79 s on 16 vCPUs (Intel Xeon).", "Together these used 37 vCPU-minutes.", "Of these, the runs added for a study of the band edges with spin–orbit coupling (methods run: r²SCAN, r²SCAN+SOC) used 29 vCPU-minutes.", "A calculation may also rest on runs that weren't added for it."]}}